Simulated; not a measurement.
{"formula": "LiTiO(PO4)", "space_group": "P-1", "property": "relaxed structure and formation energy", "method": {"name": "r²SCAN", "program": "dft", "known_error": "On oxides and halides in our tests, it missed measured formation enthalpies by 0.07 eV per atom and volumes by 1% on average. Its competing phases and elements may have used any of our builds. Put on one zero, their energies agreed within 0.13 meV per atom in nine of ten, but about one magnetic run in fifty ended in another state."}, "notes": ["A learned potential took the relaxation's first steps, and DFT finished it. No distortion of lower symmetry was looked for, except any that an order of spins or orbitals brings, so the crystal may be unstable against one.", "The hull is built from a list of measured and predicted phases of these elements, in the same method. Most of those were relaxed by a learned potential and then loosely by DFT, which in a few left the potential's cell as it was.", "In our tests the cohesive energies of 22 transition metals missed by 0.4 eV per atom on average, and a compound carries its elements' errors in proportion.", "A label such as Li1 counts that element's sites, in the structure's order.", "The formation energy is relative to bcc Li, ω-Ti (lower in r²SCAN than its usual form), black P (measured enthalpies usually start from red P or else from white P, which lies higher) and O₂ molecules.", "A real form can lie above another if it is made at high pressure or temperature. DFT can also misrank two forms, as r²SCAN puts rutile above anatase, and hcp Co above bcc.", "In a wide-gap oxide of Ti, V, Nb, Ta, Mo or W, the gap in r²SCAN is typically 0 to 15% below the measured edge of absorption, by our tests."], "structure": {"cell": {"a": 6.902, "b": 7.156, "c": 7.878, "alpha": 90.61, "beta": 91.4, "gamma": 117.05}, "sites": [["Li", "2i", 0.1915, 0.1884, 0.064], ["Li", "2i", 0.2886, 0.7083, 0.436], ["Ti", "2i", 0.252, 0.9813, 0.7369], ["Ti", "2i", 0.2543, 0.4835, 0.7621], ["P", "2i", 0.2311, 0.761, 0.0943], ["P", "2i", 0.2695, 0.2476, 0.4055], ["O", "2i", 0.0533, 0.0894, 0.3207], ["O", "2i", 0.0756, 0.6554, 0.239], ["O", "2i", 0.1469, 0.8854, 0.9799], ["O", "2i", 0.2291, 0.7406, 0.6681], ["O", "2i", 0.2452, 0.4189, 0.5095], ["O", "2i", 0.2674, 0.2595, 0.8303], ["O", "2i", 0.2594, 0.5947, 0.9886], ["O", "2i", 0.361, 0.1326, 0.522], ["O", "2i", 0.4201, 0.3445, 0.2564], ["O", "2i", 0.4463, 0.9126, 0.1826]], "relaxed_in": "r²SCAN", "before_relaxation": {"source": "a measured one from the Crystallography Open Database", "space_group": "P-1", "cell": {"a": 6.904, "b": 7.197, "c": 7.903, "alpha": 90.45, "beta": 91.31, "gamma": 117.19}, "sites": [["Li", "2i", 0.1917, 0.1843, 0.067], ["Li", "2i", 0.2906, 0.7083, 0.4303], ["Ti", "2i", 0.2501, 0.9741, 0.7361], ["Ti", "2i", 0.2542, 0.4771, 0.7624], ["P", "2i", 0.2347, 0.7585, 0.0927], ["P", "2i", 0.2672, 0.2467, 0.407], ["O", "2i", 0.0538, 0.0896, 0.3182], ["O", "2i", 0.0727, 0.6474, 0.2322], ["O", "2i", 0.152, 0.8822, 0.9775], ["O", "2i", 0.2313, 0.7432, 0.6645], ["O", "2i", 0.237, 0.4125, 0.5118], ["O", "2i", 0.2659, 0.2599, 0.8327], ["O", "2i", 0.2713, 0.5989, 0.9873], ["O", "2i", 0.3572, 0.1314, 0.5228], ["O", "2i", 0.4218, 0.3496, 0.2617], ["O", "2i", 0.4443, 0.9099, 0.187]]}}, "values": {"formation_energy_eV_per_atom": -2.827, "energy_above_hull_meV_per_atom": 14, "cohesive_energy_eV_per_atom": 5.81, "band_gap_eV": 3.64, "gap_is_direct": false, "least_direct_gap_eV": 3.66, "density_g_per_cm3": 3.18, "volume_Å3_per_atom": 10.82, "magnetic_order": "none", "dimensions_of_bonding": 3, "is_polar": false, "nearest_neighbours_Å": {"P–O": 1.53, "Ti–O": 1.74, "Li–O": 1.92}, "neighbours": {"Li1": "6 O (5 at 1.94 to 2.24 and 1 at 2.80 Å) [1 more O at 3.31 Å]", "Li2": "5 O (4 at 1.92 to 2.17 and 1 at 2.46 Å) [1 more O at 2.91 Å]", "Ti1": "6 O (1 at 1.74 and 5 at 1.95 to 2.07 Å) [TiO₆ octahedron, uneven bonds, angles 82 to 97°]", "Ti2": "6 O at 1.74 to 2.07 Å [TiO₆ octahedron, uneven bonds, angles 81 to 96°]", "P1 and P2": "4 O at 1.53 to 1.55 Å", "O1, O2, O5, O8 and O9": "1 P at 1.53 to 1.54 Å, 1 Ti at 1.97 to 2.03 Å and 1 Li at 2.02 to 2.24 Å", "O3": "1 P at 1.55 Å, 1 Ti at 2.07 Å and 2 Li at 2.14 and 2.17 Å", "O4 and O6": "2 Ti (1 at 1.74 and 1 at 2.07 Å) and 1 Li at 1.92 to 1.94 Å", "O7": "1 P at 1.53 Å, 1 Ti at 1.94 Å (P–O–Ti 146°) and 1 Li at 2.80 Å", "O10": "1 P at 1.53 Å, 1 Ti at 1.95 Å (P–O–Ti 157°) and 1 Li at 2.46 Å"}, "shortest_distances_of_other_pairs_Å": {"Li–P": 2.72, "Li–Li": 2.93, "Li–Ti": 3.0, "Ti–Ti": 3.58}, "lowest_mixture_of_other_formulas": [{"formula": "LiTi2(PO4)3", "space_group": "R-3c", "share_of_atoms": 0.562, "formation_energy_eV_per_atom": -2.772, "structure_is_from": "the Materials Project"}, {"formula": "Li3PO4", "space_group": "Pmn2_1", "share_of_atoms": 0.25, "formation_energy_eV_per_atom": -2.588, "structure_is_from": "the Materials Project"}, {"formula": "TiO2", "space_group": "I4_1/amd", "share_of_atoms": 0.188, "formation_energy_eV_per_atom": -3.326, "structure_is_from": "the Materials Project"}], "energy_above_that_mixture_meV_per_atom": 3}, "measured": ["Measured at an unlisted temperature: a = 6.904 Å, b = 7.197 Å, c = 7.903 Å, α = 90.45°, β = 91.31° and γ = 117.19° (Kristallografiya 38, 88, 1993; COD 1534456). The relaxed volume is 0.8% smaller. In the measured cell, the relaxed fractional coordinates put every atom within 0.08 Å of its measured place.", "Measured: volume 10.91 Å³/atom (diffraction)."], "notes_on_the_results": {"notes": ["Through its 6 O, Li1 shares edges with 1 Li, 3 Ti and 1 P, and corners with 1 Ti and 3 P. Through its 5 O, Li2 shares edges with 2 Ti and 1 P, and corners with 2 Ti and 2 P. Through its 6 O, Ti1 shares edges with 3 Li, and corners with 1 Li, 2 Ti (Ti–O–Ti 140 to 141°) and 4 P. Through its 6 O, Ti2 shares edges with 2 Li, and corners with 2 Li, 2 Ti (Ti–O–Ti 140 to 141°) and 4 P. Through its 4 O, P1 shares an edge with 1 Li, and corners with 3 Li and 4 Ti. Through its 4 O, P2 shares an edge with 1 Li, and corners with 2 Li and 4 Ti.", "The crystal lies 14 meV per atom above another structure of this formula, a measured one (COD 1528405) in space group Pnma. That structure has a formation energy of −2.842 eV per atom and 10.7 Å³ per atom, and is listed with 32 atoms in its primitive cell. On its own mesh of k-points, that structure's gap is 3.7 eV in r²SCAN.", "The TiO₂ in the mixture lies 14 meV per atom below its usual form, which is in space group P4_2/mnm (COD 9001681).", "The relaxed crystal is itself among the listed phases, one from the Materials Project, and the Materials Project or the COD lists a sample in its space group.", "No moments survive from a start with parallel spins.", "The band gap is indirect, from a point near k = (−0.56, 0.23, 0.4) to a point near k = (0.39, 0.02, 0.47). At their nearest, the two edges' k-points lie 0.24 Å⁻¹ apart. The least direct gap lies at the zone-boundary point k = (0.5, 0, −0.5). Here k is in the reciprocal axes of the conventional cell."]}, "run_times": {"relaxation_and_ground_state": ["The learned potential PET-MAD, first guess at the structure, which DFT may not use (32 atoms): 23 s on 4 vCPUs (Intel Xeon).", "r²SCAN single point, 2 runs (32 atoms): 12 s (36 k-points, spin-polarised) and 19 s (120 k-points) on 16 vCPUs (AMD EPYC).", "r²SCAN relaxation (32 atoms, 36 k-points, 6 steps): 19 s on 16 vCPUs (AMD EPYC).", "r²SCAN single point with band energies, 3 runs (32 atoms, 36 k-points): from 16 s (bands at 60 k-points) to 25 s (bands at 132 k-points) on 16 vCPUs (AMD EPYC), summing to 60 s.", "Together these used 31 vCPU-minutes."]}}